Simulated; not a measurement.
{"formula": "FeB4O7", "space_group": "P2_1/m", "property": "lattice thermal conductivity", "of": {"temperature_K": 600}, "method": {"name": "the phonons' Boltzmann equation with three-phonon, four-phonon and isotope scattering but none by spins, and wave-like tunnelling between branches, on forces from r²SCAN+U", "program": "The DFT code, phono3py 4.13 and FourPhonon 1.3, with our own scripts for the force constants", "known_error": "In our test of r²SCAN near 300 K on 44 crystals that are bonded in three dimensions, it lay typically 13% above single crystals' measured values and 50% above polycrystals', and one in ten was off by a factor of 2. None of those was a metal or a magnet, or held hydrogen."}, "notes": ["Those differ slightly, which adds to the error of any difference between the runs, and can by itself fail a check.", "The crystal is taken as perfectly ordered, and any mixing of its elements on one kind of site, as in a solid solution, would usually lower the conductivity, and greatly if their masses differ widely.", "The conductivity is a mean over directions, for the perfect lattice as it is at 0 K, whether or not that survives to this temperature.", "The force constants were fitted to the forces in 36 randomly displaced supercells, with Born charges found by perturbation theory with PBEsol+U, on the crystal as relaxed in that, with a U of 3.5 eV on Fe.", "The strongest bonds set the cubic forces' share, which says little of a loosely held atom.", "The carriers' medians are weighted by the heat that each mode carries, and that of the free path needn't be the product of the other two. These medians follow whichever modes still carry the heat, so more scattering can raise them.", "Branches are counted from the lowest at each wavevector.", "The phonons' mesh has 245 wavevectors, and a listed mode's share of the heat is that of all its equivalent wavevectors together. The modes nearest Γ also stand for the longer waves that the mesh misses, so their shares, and those of the lowest frequencies, depend on the mesh.", "Tunnelling between branches is in the conductivity, and is left out of the shares of the heat and of the medians.", "The grains' walls are taken to scatter every phonon. The values by axis within one grain have the bulk crystal's tunnelling.", "An element's sites are numbered in the order in which the structure lists them.", "The heat capacity and the diffusivity too are the vibrations' alone.", "Wavevectors q are in the reciprocal axes of the conventional cell.", "The remaining notes are on the crystal's structure and ground state.", "In our tests on oxides, the gap in r²SCAN with a U missed measured ones by 0.5 eV on average, and was about as often too wide as too narrow.", "r²SCAN+U can choose the wrong magnetic order, or give one to a crystal that really has none.", "With a U, an order of the d orbitals can distort a crystal far more than it really does."], "values": {"conductivity_W_per_m_K": 6.0, "conductivity_by_axis_W_per_m_K": {"a": 5.8, "b": 6.7, "c": 5.7}, "principal_conductivities_W_per_m_K": [5.5, 5.9, 6.7], "isotopically_pure_conductivity_W_per_m_K": 6.1, "conductivity_in_100_nm_grains_W_per_m_K": 5.3, "conductivity_by_axis_within_one_100_nm_grain_W_per_m_K": {"a": 5.0, "b": 6.0, "c": 5.1}, "frequency_below_which_heat_is_carried_in_100_nm_grains_cm-1": {"50%": 177, "90%": 780}, "percent_of_heat_by_the_lowest_three_branches_in_100_nm_grains": 47, "lattice_thermal_diffusivity_mm2_per_s": 1.4, "isochoric_heat_capacity_MJ_per_m3_K": 4.31, "heat_carriers": {"median_free_path_nm": 6.8, "median_speed_km_per_s": 4.4, "median_lifetime_ps": 1.8, "percent_of_heat_capacity_that_carries_half_the_heat": 1.2}, "frequency_below_which_heat_is_carried_cm-1": {"50%": 137, "90%": 715}, "percent_of_heat_by_frequency_cm-1": {"0 to 100": 33, "100 to 200": 26, "200 to 300": 11, "300 to 400": 7, "400 to 500": 5, "500 to 600": 5, "600 to 700": 3, "700 to 800": 2, "800 to 900": 2, "900 to 1000": 2, "over 1000": 4}, "percent_of_heat_by_branch": {"1": 13, "2": 26, "3": 14, "4": 2, "5": 1, "6": 1, "7 to 72": 42}, "modes_that_carry_the_most_heat": [{"branch": 2, "at": "q = (1/7, 0, 0)", "equivalent_wavevectors": 2, "frequency_cm-1": 51, "speed_km_per_s": 5.8, "lifetime_ps": 18, "percent_of_heat": 3.6}, {"branch": 2, "at": "q = (1/7, 1/7, 0)", "equivalent_wavevectors": 4, "frequency_cm-1": 74, "speed_km_per_s": 5.5, "lifetime_ps": 9.1, "percent_of_heat": 3.1}, {"branch": 3, "at": "q = (1/7, 0, 0)", "equivalent_wavevectors": 2, "frequency_cm-1": 80, "speed_km_per_s": 9.1, "lifetime_ps": 6.0, "percent_of_heat": 3.0}, {"branch": 2, "at": "q = (0, 1/7, 0)", "equivalent_wavevectors": 2, "frequency_cm-1": 59, "speed_km_per_s": 6.1, "lifetime_ps": 11, "percent_of_heat": 2.7}, {"branch": 3, "at": "q = (1/7, 0, −1/5)", "equivalent_wavevectors": 2, "frequency_cm-1": 111, "speed_km_per_s": 9.0, "lifetime_ps": 3.9, "percent_of_heat": 2.5}, {"branch": 2, "at": "q = (1/7, 1/7, −1/5)", "equivalent_wavevectors": 4, "frequency_cm-1": 87, "speed_km_per_s": 5.6, "lifetime_ps": 5.8, "percent_of_heat": 2.3}, {"branch": 2, "at": "q = (0, 1/7, 1/5)", "equivalent_wavevectors": 4, "frequency_cm-1": 88, "speed_km_per_s": 5.3, "lifetime_ps": 6.0, "percent_of_heat": 2.1}, {"branch": 3, "at": "q = (0, 1/7, 0)", "equivalent_wavevectors": 2, "frequency_cm-1": 96, "speed_km_per_s": 9.8, "lifetime_ps": 3.0, "percent_of_heat": 2.0}], "heat_capacity_weighted_anharmonic_linewidth_percent_of_frequency": 2.4, "cubic_forces_at_classical_thermal_displacements_percent_of_harmonic": 14, "four_phonon_percent_of_heat_carrying_phonons_scattering": 10, "tunnelling_percent_of_conductivity": 21}, "structure": {"cell": {"a": 6.322, "b": 5.188, "c": 6.362, "beta": 117.66}, "sites": [["Fe", "2e", 0.2276, 0.25, 0.2258], ["B", "2e", 0.6847, 0.25, 0.9213], ["B", "2e", 0.9188, 0.25, 0.6817], ["B", "4f", 0.296, 0.5002, 0.7056], ["O", "2e", 0.1922, 0.25, 0.756], ["O", "2e", 0.7569, 0.25, 0.1924], ["O", "2e", 0.913, 0.25, 0.9104], ["O", "4f", 0.1913, 0.5228, 0.452], ["O", "4f", 0.4488, 0.5233, 0.1874]], "relaxed_in": "r²SCAN+U (U = 2.5 eV on Fe)", "starting_structure": "a calculated one from the Materials Project"}, "ground_state": {"method": "r²SCAN+U", "program": "dft", "energy_above_hull_meV_per_atom": 7, "magnetic_order": "antiferromagnetic"}, "notes_on_the_results": {"notes": ["The direction of the lowest principal value lies 21° from the normal to a and b.", "The forces are those of the antiferromagnetic state that was calculated, at 0 K. Its spins or orbitals then have less symmetry than the crystal, so the fit averages the force constants over their domains, and misses the harmonic forces by 1.3%. Heat that the spins carry is left out, and so is their scattering of phonons. That scattering would lower the lattice's part, above all where the spins are disordered. In our test at 300 K, MnF₂, MnO and MnTe, and NiO and Fe₂O₃ with a U, came out at 0.7 to 1.4 times their measured conductivities, but Cr₂O₃ at 3.4 times.", "The conductivity would be 10% higher without four-phonon scattering, and 1% lower in the relaxation-time approximation.", "Our own correction for the longest sound waves, which phono3py's mesh samples poorly, gives 11% of the conductivity.", "Tunnelling isn't calculated again for the mean values without four-phonon scattering, with one isotope of each element and in grains, but is held at 1.2 W/(m K).", "By the fitted force constants, the lowest optical mode at Γ is 143 cm⁻¹, with 97% of its kinetic energy on Fe; and the lowest mode of the waves that double the cell, at q = (0, 0, 1/2), is 107 cm⁻¹, with 64% of its kinetic energy on Fe, 25% on O (11% on O4) and 11% on B.", "A separate calculation of its harmonic spectrum, by frozen waves, found no imaginary mode at its own wavevectors.", "The remaining notes are on the crystal's structure and ground state.", "The crystal's structure is within 0.1 Å of space group Cmcm.", "The crystal's relaxation began in space group Cmcm with 24 atoms in the primitive cell, and didn't keep that symmetry."]}, "run_times": {"this_property": ["Drawing of randomly displaced supercells: 4 s on 4 vCPUs (Intel Xeon).", "r²SCAN+U single point, 32 runs (spin-polarised): from 77 s (144 atoms, 4 k-points) to 17 min (240 atoms, 6 k-points) on 16 vCPUs (AMD EPYC), summing to 2.5 h.", "r²SCAN+U single point, with its SCF unconverged, 8 runs (spin-polarised): from 8.2 min (144 atoms, 4 k-points) to 40 min (240 atoms, 4 k-points) on 16 vCPUs, summing to 2.4 h.", "r²SCAN+U single point, 8 runs (spin-polarised): from 40 min (144 atoms, 4 k-points) to 1.8 h (240 atoms, 2 k-points) on 32 vCPUs, summing to 10 h.", "PBEsol+U single point, 2 runs (48 atoms, 32 k-points, spin-polarised): 16 to 29 s each on 16 vCPUs (AMD EPYC).", "PBEsol+U search for the lowest filling of the orbitals (48 atoms, 12 k-points, spin-polarised, light settings): 2.0 min on 4 vCPUs (AMD EPYC).", "PBEsol+U relaxation, 2 runs (48 atoms, spin-polarised): 35 s (32 k-points, 8 steps) and 44 s (108 k-points, 2 steps) on 16 vCPUs (AMD EPYC).", "PBEsol+U single point with band energies, 2 runs (48 atoms, 108 k-points, spin-polarised): 34 s (bands at 29 k-points) and 81 s (bands at 133 k-points) on 16 vCPUs (AMD EPYC).", "PBEsol+U DFPT permittivity and Born charges with their ground state (48 atoms, 32 k-points, spin-polarised): 10 min on 16 vCPUs (AMD EPYC).", "phono3py and FourPhonon, phonon Boltzmann transport with three-phonon scattering and randomly sampled four-phonon processes, after a fit of force constants to given forces (24 atoms, 245 three-phonon q-points): 7.3 min on 16 vCPUs (AMD EPYC).", "Together these used 405 vCPU-hours."]}}